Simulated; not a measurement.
{"formula": "YTi4Rh5", "space_group": "P4/mmm", "property": "orbital make-up of the electronic states", "method": {"name": "r²SCAN, with Löwdin's projections of the states", "program": "our DFT code", "known_error": "In our tests on 61 crystals, our DFT code and VASP agreed within 0.05 eV on a centre and 1 point on a share nine times in ten, but another choice of orbitals often changes a share by 10 to 60% of itself, and typically moves a centre by 0.1 eV, or by 0.3 for an early metal's d and 0.7 for a metal's p."}, "notes": ["Our DFT code projects the states on free atoms' orbitals, made orthogonal by Löwdin's method, and our own script averages over energy, so counts and shares are approximate.", "A shell's centre is the mean energy of the middle 80% of its filled states, over all its element's atoms, and its marks are the means around their 10% and 90% points. Its count includes its share of the bonds, so a formally empty shell has one too.", "Energies are from the Fermi level, and states are counted down to −12 eV, or −17 for Y 4d and Ti 3d. A shell may have gaps between its marks, so its centre is a mean and needn't be a level. Weight in a distant band can pull a mark far out, and the centre too.", "Densities of states are of both spins, and are converged to about 5%, except beside narrow peaks and in dips. Those at the Fermi level are averaged over about 0.1 eV, so beside a steep edge they take in its tail.", "The rest of the states lies in shells that aren't named, such as most elements' outer s, or in no orbital, as between the atoms. Most metals' empty p shells aren't projected on, so their neighbours' counts and shares take in part of that weight.", "The d shell of Y is wide enough to take in part of the neighbours' states, so its weight in the filled states and at the Fermi level can be too high."], "structure": {"cell": {"a": 3.104, "c": 16.405}, "sites": [["Y", "1a", 0, 0, 0], ["Ti", "2g", 0, 0, 0.2155], ["Ti", "2g", 0, 0, 0.4064], ["Rh", "1d", 0.5, 0.5, 0.5], ["Rh", "2h", 0.5, 0.5, 0.1332], ["Rh", "2h", 0.5, 0.5, 0.3157]], "relaxed_in": "r²SCAN", "starting_structure": "a calculated one from the Alexandria database"}, "values": {"filled_shells": {"Y 4d": {"electrons_per_atom": 2.1, "centre_eV": -2.14, "lower_mark_eV": -4.3, "upper_mark_eV": -0.4}, "Ti 3d": {"electrons_per_atom": 2.7, "centre_eV": -2.93, "lower_mark_eV": -4.9, "upper_mark_eV": -0.4}, "Rh 4d": {"electrons_per_atom": 8.3, "centre_eV": -3.41, "lower_mark_eV": -4.9, "upper_mark_eV": -1.8}}, "states_at_the_fermi_level_per_eV_per_atom": 0.79, "mean_states_per_eV_per_atom_in_ranges_from_the_fermi_level": {"−1.5 to 0 eV": 0.49, "−0.3 to 0 eV": 0.62, "0 to 0.3 eV": 1.08, "0 to 1.5 eV": 1.53}, "shares_at_the_fermi_level_percent": {"Ti 3d": 50, "Rh 4d": 34, "Y 4d": 6, "the rest": 11}, "states_at_the_fermi_level_per_eV_per_atom_of_its_element": {"Y 4d": 0.45, "Ti 3d": 0.99, "Rh 4d": 0.53}}, "ground_state": {"method": "r²SCAN", "program": "our DFT code", "energy_above_hull_meV_per_atom": 16, "magnetic_order": "none"}, "notes_on_the_results": {"notes": ["Within 1.5 eV of the Fermi level the density of states, per eV and atom and averaged over about 0.1 eV, is highest (1.90) at +1.05 eV. Within 1.5 eV of the Fermi level it is lowest (0.28) at −1.00 eV."]}, "run_times": {"this_property": ["Our DFT code, r²SCAN single point with density of states (10 atoms, 363 k-points, 1,764-point k-mesh for the density of states): 17 s on 16 vCPUs (AMD EPYC)."]}}